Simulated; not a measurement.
{"formula": "SrMg5Sn2", "space_group": "Immm", "property": "electric field gradients and quadrupole couplings", "method": {"name": "r²SCAN", "program": "dft", "known_error": "In our tests on 74 crystals, 83 quadrupole couplings of various elements lay typically 10% from the measured ones, and within 25% four times in five, though small ones can be far off."}, "notes": ["The gradients are for atoms at rest. Vzz is the tensor's principal value of largest size. A coupling is the size of eQVzz/h, for the isotope's tabulated quadrupole moment Q (Stone, IAEA, INDC(NDS)-0833, 2021). A site's number counts its element's sites in the structure's order.", "Spin–orbit coupling is left out, which can move the gradients at and beside Sn. In our tests it moved some heavy elements' by next to nothing, and Bi's in Bi₂Se₃ by over half."], "caution": "Some of these results are doubtful; see the notes after them.", "values": {"sites": {"Sr": {"Vzz_1e21_V_per_m2": 4.04, "asymmetry": 0.04, "isotope": "87Sr", "quadrupole_coupling_size_MHz": 29.8, "highest_NQR_line_MHz": 4.96}, "Mg1": {"Vzz_1e21_V_per_m2": -1.04, "asymmetry": 0.42, "Vzz_axis": "along c (towards a neighbouring Sn)", "isotope": "25Mg", "quadrupole_coupling_size_MHz": 5.02, "highest_NQR_line_MHz": 1.46}, "Mg2": {"Vzz_1e21_V_per_m2": 0.5, "asymmetry": 0.49, "Vzz_axis": "along a", "isotope": "25Mg", "quadrupole_coupling_size_MHz": 2.4, "highest_NQR_line_MHz": 0.69}, "Sn": {"Vzz_1e21_V_per_m2": -3.94, "asymmetry": 0.59}}}, "structure": {"cell": {"a": 4.53, "b": 8.484, "c": 11.035}, "sites": [["Sr", "2a", 0, 0, 0], ["Mg", "2d", 0.5, 0, 0.5], ["Mg", "8l", 0, 0.181, 0.3557], ["Sn", "4j", 0.5, 0, 0.2384]], "relaxed_in": "r²SCAN", "starting_structure": "a calculated one from the Alexandria database"}, "ground_state": {"method": "r²SCAN", "program": "dft", "energy_above_hull_meV_per_atom": 47, "magnetic_order": "none"}, "notes_on_the_results": {"notes": ["At Sr and Sn, a coarser mesh of k-points may change the gradient by up to a quarter, or by 0.04 × 10²¹ V/m² where it is small."]}, "run_times": {"this_property": ["r²SCAN single point with electric field gradients, 2 runs (8 atoms): 10 s (864 k-points) and 17 s (2,160 k-points) on 16 vCPUs (AMD EPYC)."]}}